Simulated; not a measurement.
{"formula": "CsTlMnCl4", "space_group": "P2_1/m", "property": "refractive index and optical absorption", "method": {"name": "r²SCAN+U+rVV10 by independent particles, moved to HSE06's gap, without excitons, local fields, phonons or spin–orbit coupling", "program": "dft", "known_error": "We have no test on magnets, and in our tests on 54 other crystals with direct gaps over 1.2 eV, it missed the refractive index measured below the gap by 3% on average."}, "notes": ["In a magnet one shift for all transitions is crude, and those within an ion's own shell, which colour many such crystals, are missing. If p, d or f levels of Tl form a band edge, spin–orbit coupling mixes them, which can brighten a weak or forbidden transition, though not one that parity forbids, and can shrink the spread between polarisations.", "Spin–orbit coupling, which is left out, narrows the band gap by an estimated 0.32 eV, and may move the onsets by as much.", "The onsets share the error of HSE06's gap. In our tests on 44 magnetic insulators of 3d metals, HSE06 missed the measured gap, mostly an edge of absorption, by 0.7 eV on average, and was usually too wide.", "Coordinates of k are in the reciprocal axes of the conventional cell.", "The remaining notes are on the crystal's structure and ground state.", "In our tests on five chlorides and bromides, the gap in r²SCAN with a U was up to 1.5 eV too narrow.", "With spin–orbit coupling a gap in r²SCAN+U+rVV10 is usually too narrow, so it needn't be nearer the real one than the gap without.", "r²SCAN+U+rVV10 can choose the wrong magnetic order, or give one to a crystal that really has none."], "values": {"refractive_index_at_long_wavelengths": 1.8, "electronic_permittivity": 3.26, "refractive_index_at_589_nm": 1.84, "refractive_index_at_589_nm_by_polarisation": {"along b": 1.82, "at 47° from a": 1.85, "at 23° from c": 1.87}, "birefringence_at_long_wavelengths": 0.045, "birefringence_at_589_nm": 0.05, "abbe_number": 30, "onset_of_direct_absorption_at_1_per_μm_eV": 4.71, "onset_above_band_gap_eV": 0.13, "onset_of_direct_absorption_at_10_per_μm_eV": 5.35, "direct_absorption_at_589_nm_per_μm": 0, "efficiency_of_an_ideal_solar_cell_0.5_μm_thick_by_direct_absorption_percent": 0.0}, "structure": {"cell": {"a": 6.428, "b": 7.179, "c": 10.125, "beta": 113.59}, "sites": [["Cs", "2e", 0.1493, 0.25, 0.4047], ["Tl", "2e", 0.3248, 0.25, 0.984], ["Mn", "2e", 0.6788, 0.25, 0.788], ["Cl", "2e", 0.8804, 0.25, 0.0423], ["Cl", "2e", 0.9081, 0.25, 0.6586], ["Cl", "4f", 0.556, 0.4858, 0.2715]], "relaxed_in": "r²SCAN+U+rVV10 (U = 1.7 eV on Mn)", "starting_structure": "a calculated one from the Alexandria database"}, "ground_state": {"method": "r²SCAN+U+rVV10", "program": "dft", "energy_above_hull_meV_per_atom": 54, "magnetic_order": "antiferromagnetic"}, "notes_on_the_results": {"notes": ["Every transition is moved up by 0.61 eV, which makes the least direct gap 4.70 eV, as in HSE06. The band gap in HSE06 is 4.58 eV, and without phonons nothing is absorbed between the two.", "The transition across r²SCAN+U+rVV10's least direct gap, at a point near k = (0.5, 0.2, 0), is weak: its Kane energy 2|p|²/m is 0.04 eV, as a mean over polarisations. The first transition at that point whose mean Kane energy is 1 eV or more lies 0.65 eV higher.", "Some polarisation reaches 1 per μm at 4.70 eV, and at 4.92 eV all of them do, a spread of 0.22 eV. The first polarisation lies at 3° from a and the last nearly perpendicular to the ab plane, 83° apart.", "Up to 12 eV, the mean ε₂, smoothed by 0.1 eV, has peaks of 4.6 at 7.0 eV and 3.0 at 8.9 eV."]}, "run_times": {"this_property": ["HSE06 single point with band energies (14 atoms, 12 k-points, bands at 8 k-points, spin-polarised): 83 s on 16 vCPUs (AMD EPYC).", "r²SCAN+U+rVV10 single point with independent-particle optics (14 atoms, 90 k-points, 150 bands, k·p interpolation between the k-points, spin-polarised): 2.5 min on 16 vCPUs (Intel Xeon).", "r²SCAN+U+rVV10 single point with independent-particle optics (14 atoms, 90 k-points, 1 k-point for the optics, 47 empty bands, spin-polarised): 56 s on 16 vCPUs (AMD EPYC).", "Together these used 78 vCPU-minutes."]}}